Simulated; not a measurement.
{"formula": "MgWO4", "space_group": "C2/c", "property": "Bader charges", "method": {"name": "r²SCAN+rVV10, with Bader's analysis of the density", "program": "our DFT code", "known_error": "In our tests on over 100 crystals, our DFT code's and VASP's mean charges of an element differed by 0.01 e in the median, and by about 0.3 e at most, in perchlorates, where our DFT code's match a calculation with all the electrons."}, "notes": ["Sites are numbered by element in the order of the structure's list, and are given only where an element's atoms differ by 0.05 e or more.", "A Bader charge is not an oxidation state: in a salt it's usually smaller, and in an alloy it also counts how the atoms share the space.", "Our own script averages the atoms' charges, and gives any maximum of the density on a bond between two like atoms of a non-metal or metalloid to those atoms.", "The values leave out spin–orbit coupling.", "The remaining notes are on the crystal's structure and ground state.", "In a wide-gap oxide of Ti, V, Nb, Ta, Mo or W, the gap in r²SCAN+rVV10 is typically 0 to 15% below the measured edge of absorption, by our tests."], "caution": "The crystal's structure or ground state is in some doubt; see the notes after the results.", "values": {"mean_charges_e": {"Mg": 1.78, "W": 3.06, "O": -1.21}, "charges_of_unlike_sites_e": {"O1": -1.09, "O2": -1.32}, "mean_basin_volumes_Å3": {"Mg": 4.8, "W": 9.2, "O": 14.0}}, "structure": {"cell": {"a": 6.27, "b": 12.001, "c": 4.829, "beta": 129.65}, "sites": [["Mg", "4e", 0, 0.0942, 0.25], ["W", "4e", 0, 0.5966, 0.25], ["O", "8f", 0.2202, 0.3173, 0.7383], ["O", "8f", 0.2396, 0.4587, 0.227]], "relaxed_in": "r²SCAN+rVV10", "starting_structure": "a calculated one from the Alexandria database"}, "ground_state": {"method": "r²SCAN+rVV10", "program": "our DFT code", "energy_above_hull_meV_per_atom": 81, "magnetic_order": "none"}, "notes_on_the_results": {"notes": ["The remaining notes are on the crystal's structure and ground state.", "The crystal lies 81 meV per atom above another structure of this formula, a measured one (COD 9013903) in space group P2/c."]}, "run_times": {"this_property": ["Our DFT code, r²SCAN+rVV10 single point with Bader charges (12 atoms, 252 k-points): 10 s on 16 vCPUs (AMD EPYC)."]}}